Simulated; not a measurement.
{"formula": "Eu2Fe2Ge2C", "space_group": "C2/m", "property": "relaxed structure and formation energy", "method": {"name": "r²SCAN", "program": "dft", "known_error": "On magnetic metals in our tests, it missed measured formation enthalpies by 0.08 eV per atom and volumes by 2% on average. Its competing phases and elements may have used any of our builds. Put on one zero, their energies agreed within 0.13 meV per atom in nine of ten, but about one magnetic run in fifty ended in another state."}, "notes": ["A learned potential took the relaxation's first steps, and DFT finished it. No distortion of lower symmetry was looked for, except any that an order of spins or orbitals brings, so the crystal may be unstable against one.", "The hull is built from a list of measured and predicted phases of these elements, in the same method. Most of those were relaxed by a learned potential and then loosely by DFT, which in a few left the potential's cell as it was.", "In our tests the cohesive energies of 22 transition metals missed by 0.4 eV per atom on average, and a compound carries its elements' errors in proportion.", "The states at the Fermi level are averaged over about 0.1 eV.", "Our list of phases has no other structure of this formula, so none was compared.", "r²SCAN can give a metal moments that are too large, or that the real one lacks, and can choose the wrong order."], "caution": "Some of these results are doubtful; see the notes after them.", "values": {"formation_energy_eV_per_atom": -0.378, "energy_above_hull_meV_per_atom": 84, "cohesive_energy_eV_per_atom": 4.53, "band_gap_eV": 0.0, "states_at_fermi_level_per_eV_per_atom": 0.76, "unenhanced_sommerfeld_coefficient_mJ_per_K2_per_mol_of_atoms": 1.79, "density_g_per_cm3": 7.51, "volume_Å3_per_atom": 18.1, "magnetic_order": "ferrimagnetic", "kind_of_order_is_decided_in_this_method": false, "net_moment_μB_per_formula_unit": 13.73, "dimensions_of_bonding": 3, "is_polar": false, "nearest_neighbours_Å": {"Fe–C": 1.8, "Fe–Ge": 2.4, "Eu–C": 2.71}, "neighbours": {"Eu": "2 C at 2.71 Å (99° apart), 5 Ge (1 at 3.10, 2 at 3.21 and 2 at 3.25 Å), 6 Fe at 3.14 to 3.43 Å and 1 Eu at 3.53 Å [1 more Ge at 3.59 Å]", "Fe": "1 C at 1.80 Å, 3 Ge (2 at 2.40 and 1 at 2.42 Å), 2 Fe at 3.08 Å and 6 Eu at 3.14 to 3.43 Å", "Ge": "3 Fe (2 at 2.40 and 1 at 2.42 Å), 1 Ge at 3.06 Å and 5 Eu (1 at 3.10, 2 at 3.21 and 2 at 3.25 Å) [1 more Eu at 3.59 Å]", "C": "2 Fe at 1.80 Å (180° apart) and 4 Eu at 2.71 Å [CFe₂Eu₄ octahedron, angles 81 to 99°]"}, "lowest_mixture_of_other_formulas": [{"formula": "EuGe", "space_group": "Cmcm", "share_of_atoms": 0.571, "formation_energy_eV_per_atom": -0.809, "structure_is_from": "the Materials Project"}, {"formula": "Fe", "share_of_atoms": 0.286}, {"formula": "C", "share_of_atoms": 0.143}], "energy_above_that_mixture_meV_per_atom": 84}, "structure": {"cell": {"a": 11.103, "b": 4.121, "c": 7.15, "beta": 129.24}, "sites": [["Eu", "4i", 0.4405, 0, 0.7056], ["Fe", "4i", 0.1918, 0, 0.0866], ["Ge", "4i", 0.1706, 0, 0.7282], ["C", "2a", 0, 0, 0]], "relaxed_in": "r²SCAN", "before_relaxation": {"source": "a calculated one from the Open Quantum Materials Database", "space_group": "C2/m", "cell": {"a": 10.859, "b": 4.064, "c": 7.171, "beta": 128.87}, "sites": [["Eu", "4i", 0.4415, 0, 0.7029], ["Fe", "4i", 0.1904, 0, 0.0804], ["Ge", "4i", 0.1791, 0, 0.7406], ["C", "2a", 0, 0, 0]]}}, "notes_on_the_results": {"notes": ["The formation energy is relative to distorted bcc Eu (antiferromagnetic in r²SCAN), ferromagnetic bcc Fe, diamond Ge and graphite.", "r²SCAN puts Eu's filled 4f levels too high, which narrows the gap of a compound of divalent Eu or closes it, and its volume can be 5% too small. It also binds trivalent Eu too weakly, by about 0.6 eV for each Eu atom beyond its usual error, in our test against measurement. r²SCAN puts the magnetic metals Cr, Fe and Co too low in energy beside many of their compounds, so one that has been made can seem unstable, most of all where that element is among its competing phases. In our tests, the formation energies of CoSb, Co₂P, Zr₂Co, HfCo₂, FeGe, FeSi and Cr₃Si lay about 0.1 to 0.2 eV per atom above measured ones, but those of Pt's alloys with Cr or Fe (CrPt₃, FePt, FePt₃ and Fe₃Pt) lay about as far below.", "The magnetic order is undecided, since the lowest states are too close to rank with confidence.", "In its magnetic order, a distortion shifts atoms by up to 0.02 Å, which is averaged out in the structure that is given."]}, "run_times": {"relaxation_and_ground_state": ["The learned potential PET-OMat, first guess at the structure, which DFT may not use (7 atoms): 13 s on 4 vCPUs (AMD EPYC).", "r²SCAN single point, 25 runs (7 atoms, spin-polarised): from 12 s (72 k-points) to 72 s (288 k-points, light settings) on 4 vCPUs (Intel Xeon), summing to 16 min.", "r²SCAN single point, 30 runs (spin-polarised): from 12 s (14 atoms, 150 k-points, light settings) to 45 s (14 atoms, 384 k-points) on 16 vCPUs (Intel Xeon), summing to 11 min.", "r²SCAN relaxation, 8 runs (spin-polarised): from 26 s (7 atoms, 360 k-points, 6 steps) to 57 s (14 atoms, 168 k-points, 8 steps) on 16 vCPUs (Intel Xeon), summing to 5.0 min.", "r²SCAN single point with band energies (7 atoms, 768 k-points, bands at 477 k-points, spin-polarised): 56 s on 16 vCPUs (Intel Xeon).", "Together these used 5.6 vCPU-hours."]}}